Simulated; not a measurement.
{"material": "amorphous As₄₉Ge₅Se₃₆.₈S₉.₂", "family": "chalcogenide glasses", "design": {"Ge": 5, "As": 49, "Sb": 0, "Si": 0, "Ga": 0, "chalcogens": {"Se": 80, "S": 20}}, "nominal_atomic_percent": {"As": 49, "Ge": 5, "Se": 36.8, "S": 9.2}, "method": "A learned potential (a NEP fitted to r²SCAN-D3) cooled 16 melts of about 400 atoms from 1400 K at 0.5 K/ps in LAMMPS. The melts were cooled under 0.1 GPa, which was then released. The densities and neighbours are the potential's, at 300 K, over the 16 that stayed amorphous. The mean coordination counts an atom's neighbours, which lie within 1.18 times the sum of the covalent radii. The neighbours are counted in the same way. The rest are means over small cells, which the potential quenched faster. r²SCAN-D3 in the DFT code relaxed the atoms without spin, in a cell whose volume the potential had set, and HSE06 was run on the result. A gap lies between a cell's highest filled and lowest empty levels at Γ. The gap without tail states leaves about four orbitals per hundred atoms out of each band. The formation energy is from the elements' crystals, with no correction. The quench is many orders of magnitude faster than any real melt's, and the glass has no hydrogen or pores, so a deposited film may be denser or lighter. This composition may crystallise or unmix when it is really melted. In tests r²SCAN-D3 lowered the potential's resting cells by 20 to 75 meV/atom, so the potential's structures are approximate.", "check_against_measurements": {"summary": "This method's density was compared with 44 bulk chalcogenide glasses. It was 5% low on average and 12% low at worst, and a change between any two was off by 4.4% (root mean square). Between like glasses of one series it did no better than keeping the volume of an atom constant. The error follows the composition, for a reason that is unchecked. Ge–As–Se glasses with at most 25% Ge and at least 60% Se were 6 to 10% too light and GeS₂ 12%, while selenides with 33 to 40% Ge were within 2%, glasses with Ga within about 3%, and tellurides 0 to 5% too light. The number density is the same quantity over the known mean mass, so it has the same errors. No deposited film was compared, and nor was any gap, formation energy or coordination number.", "properties": {"density": {"bar": "met", "least_change_taken_as_resolved": "13%"}, "number density": {"bar": "met", "least_change_taken_as_resolved": "13%"}}}, "density_g_per_cm3": {"mean": 4.08, "standard_error": 0.013}, "atoms_per_nm3": {"mean": 33.955, "standard_error": 0.109}, "mean_coordination": {"mean": 2.601, "standard_error": 0.002}, "formation_energy_ev_per_atom": {"mean": -0.024, "standard_error": 0.004}, "r2scan_gap_ev": {"mean": 0.749, "standard_error": 0.117}, "r2scan_gap_without_tail_states_ev": {"mean": 1.647, "standard_error": 0.041}, "hse06_gap_ev": {"mean": 1.059, "standard_error": 0.162}, "hse06_gap_without_tail_states_ev": {"mean": 2.123, "standard_error": 0.049}, "each_glass_density_g_per_cm3": [4.13, 4.003, 4.056, 4.1, 4.171, 4.106, 4.064, 4.025, 4.077, 4.043, 4.093, 4.175, 4.127, 4.029, 4.053, 4.022], "neighbours": {"As": {"As": {"number": 1.471, "distance_angstrom": 2.518}, "Ge": {"number": 0.033, "distance_angstrom": 2.47}, "S": {"number": 0.272, "distance_angstrom": 2.286}, "Se": {"number": 1.237, "distance_angstrom": 2.426}}, "Ge": {"As": {"number": 0.319, "distance_angstrom": 2.47}, "Ge": {"number": 0.013, "distance_angstrom": 2.607}, "S": {"number": 1.012, "distance_angstrom": 2.25}, "Se": {"number": 2.653, "distance_angstrom": 2.383}}, "S": {"As": {"number": 1.45, "distance_angstrom": 2.286}, "Ge": {"number": 0.55, "distance_angstrom": 2.25}, "Se": {"number": 0.002, "distance_angstrom": 2.255}}, "Se": {"As": {"number": 1.647, "distance_angstrom": 2.426}, "Ge": {"number": 0.361, "distance_angstrom": 2.383}, "S": {"number": 0.0, "distance_angstrom": 2.255}, "Se": {"number": 0.004, "distance_angstrom": 2.318}}}, "small_cells": {"asked": 6, "relaxed": 6, "with_hse06": 6, "whose_relaxation_ended_early": 0, "with_crystalline_order": 0}, "run_times": ["a learned potential's quench at 0.5 K/ps in LAMMPS, 4 melts to a run, 4 runs (399 to 400 atoms): 4,590 to 7,887 s each on 4 vCPUs (AMD EPYC, Intel Xeon).", "a learned potential's quench of 6 small cells in LAMMPS (78 atoms): 218 s on 4 vCPUs (AMD EPYC).", "r²SCAN-D3 relaxation, 6 runs (78 to 82 atoms): 120 to 312 s each on 16 vCPUs (AMD EPYC, Intel Xeon).", "r²SCAN-D3 single point, 6 runs (78 to 82 atoms): 9 to 14 s each on 16 vCPUs (AMD EPYC, Intel Xeon).", "HSE06 single point, 6 runs (78 to 82 atoms): 27 to 51 s each on 16 vCPUs (AMD EPYC, Intel Xeon)."]}